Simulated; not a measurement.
{"formula": "Pt2PdSb", "space_group": "P4/mmm", "property": "electric field gradients and quadrupole couplings", "method": {"name": "r²SCAN", "program": "our DFT code", "known_error": "These runs use's own PAW data, which differ from the ground state's."}, "notes": ["The gradients are for atoms at rest. Vzz is the tensor's principal value of largest size. A coupling is the size of eQVzz/h, for the isotope's tabulated quadrupole moment Q (Stone, IAEA, INDC(NDS)-0833, 2021).", "Spin–orbit coupling is left out, which can move the gradients at and beside Pt and Sb. In our tests it moved some heavy elements' by next to nothing, and Bi's in Bi₂Se₃ by over half.", "We haven't compared a gradient at Pt with measurement, so the known error doesn't cover it."], "caution": "Some of these results are doubtful; see the notes after them.", "values": {"sites": {"Pt": {"Vzz_1e21_V_per_m2": -19.5, "asymmetry": 0.14, "Vzz_axis": "at right angles to c"}, "Pd": {"Vzz_1e21_V_per_m2": -10.6, "asymmetry": 0.0, "isotope": "105Pd", "quadrupole_coupling_size_MHz": 170, "highest_NQR_line_MHz": 50.9}, "Sb": {"Vzz_1e21_V_per_m2": -1.49, "asymmetry": 0.0, "isotope": "121Sb", "quadrupole_coupling_size_MHz": 19.6, "highest_NQR_line_MHz": 5.88}}}, "structure": {"cell": {"a": 4.012, "c": 4.101}, "sites": [["Pt", "2e", 0, 0.5, 0.5], ["Pd", "1a", 0, 0, 0], ["Sb", "1c", 0.5, 0.5, 0]], "relaxed_in": "r²SCAN", "starting_structure": "a calculated one from the Alexandria database"}, "ground_state": {"method": "r²SCAN", "program": "our DFT code", "energy_above_hull_meV_per_atom": 112, "magnetic_order": "none"}, "notes_on_the_results": {"notes": ["Among the atoms of Pt, Vzz lies along 2 different directions.", "By Löwdin's projections in our DFT code, Pt's d orbitals hold 9.11 electrons, and dxy + dx²−y² − (dxz + dyz)/2 − dz² is −0.03, with z along the axis of Vzz. These counts move charge from anions to cations, so they compare only between sites with like neighbours, and to about 0.03 electron. A positive imbalance makes Vzz more positive, but uneven p orbitals, which aren't counted, often outweigh it.", "The gradient at Pt and Pd is what is left of large parts that cancel. In our repeats of gradients over 0.3 × 10²¹ V/m² that passed our other checks, our DFT code's and VASP's sizes differed by over a quarter at 3 of 36 sites of Pd.", "At Pd and Sb, a coarser mesh of k-points may change the gradient by up to a quarter, or by 0.04 × 10²¹ V/m² where it is small."]}, "run_times": {"this_property": ["Our DFT code, r²SCAN single point with electric field gradients (4 atoms, 14,896 k-points): 1.9 min on 4 vCPUs (Intel Xeon).", "Our DFT code, r²SCAN single point with electric field gradients on a coarser k-mesh as a check (4 atoms, 5,600 k-points): 75 s on 4 vCPUs (Intel Xeon).", "Our DFT code, r²SCAN single point (4 atoms, 3,136 k-points): 19 s on 4 vCPUs (AMD EPYC).", "Together these used 14 vCPU-minutes."]}}